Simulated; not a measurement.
{"formula": "Cs2Li2CeO4", "space_group": "C2/m", "property": "electric field gradients and quadrupole couplings", "method": {"name": "r²SCAN", "program": "dft", "known_error": "In our tests on 74 crystals, 83 quadrupole couplings of various elements lay typically 10% from the measured ones, and within 25% four times in five, though small ones can be far off."}, "notes": ["The gradients are for atoms at rest. Vzz is the tensor's principal value of largest size. A coupling is the size of eQVzz/h, for the isotope's tabulated quadrupole moment Q (Stone, IAEA, INDC(NDS)-0833, 2021). A site's number counts its element's sites in the structure's order.", "Spin–orbit coupling is left out, which can move the gradients at and beside Ce. In our tests it moved some heavy elements' by next to nothing, and Bi's in Bi₂Se₃ by over half.", "The remaining notes are on the crystal's structure and ground state.", "The gap in r²SCAN is typically 20 to 30% too narrow, by our tests."], "values": {"sites": {"Cs": {"Vzz_1e21_V_per_m2": -8.66, "asymmetry": 0.19, "isotope": "133Cs", "quadrupole_coupling_size_MHz": 0.718, "highest_NQR_line_MHz": 0.153}, "Li": {"Vzz_1e21_V_per_m2": 0.194, "asymmetry": 0.28, "Vzz_axis": "at 66° to its shortest bond (to O)", "isotope": "7Li", "quadrupole_coupling_size_MHz": 0.188, "highest_NQR_line_MHz": 0.095}, "Ce": {"Vzz_1e21_V_per_m2": 26.1, "asymmetry": 0.03}, "O1": {"Vzz_1e21_V_per_m2": 0.98, "asymmetry": 0.13, "isotope": "17O", "quadrupole_coupling_size_MHz": 0.609, "highest_NQR_line_MHz": 0.182}, "O2": {"Vzz_1e21_V_per_m2": 0.63, "asymmetry": 0.05, "isotope": "17O", "quadrupole_coupling_size_MHz": 0.391, "highest_NQR_line_MHz": 0.117}}}, "structure": {"cell": {"a": 12.782, "b": 3.612, "c": 6.92, "beta": 109.87}, "sites": [["Cs", "4i", 0.1454, 0, 0.5805], ["Li", "4i", 0.3188, 0, 0.0176], ["Ce", "2a", 0, 0, 0], ["O", "4i", 0.1861, 0, 0.1081], ["O", "4i", 0.4799, 0, 0.1949]], "relaxed_in": "r²SCAN", "starting_structure": "a calculated one from the Alexandria database"}, "ground_state": {"method": "r²SCAN", "program": "dft", "energy_above_hull_meV_per_atom": 0, "magnetic_order": "none"}, "run_times": {"this_property": ["r²SCAN single point with electric field gradients (9 atoms, 288 k-points): 58 s on 4 vCPUs (Intel Xeon)."]}}